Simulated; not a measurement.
{"formula": "MnIr5", "space_group": "Amm2", "property": "magnetic ground state among collinear orders", "method": {"name": "r²SCAN", "program": "dft", "known_error": "On metals of V to Ni other than oxides and halides in our tests, it told rightly whether a magnet has a net moment or is an antiferromagnet in 82 of 96, made strong magnets' net moments 14% too large on average, and gave moments to 13 of 22 that have no magnetic order. Its competing phases and elements may have used any of our builds. Put on one zero, their energies agreed within 0.13 meV per atom in nine of ten, but about one magnetic run in fifty ended in another state."}, "notes": ["The moments are spins alone, and a site's is that within a sphere whose radius is about 0.4 of its atom's shortest bond.", "A label such as Ir1 counts that element's sites, in the structure's order.", "The values with spin–orbit coupling rest on a further run, with no atom moved and the spins started along c. All the others leave it out.", "Plain r²SCAN's moments in the antiferromagnetic metals that we tested were about right where the measured ones are large, but 1 to 2 μB too high where those are about 2 μB or less. Plain r²SCAN also gives moments, small or large, to many metals that have no magnetic order."], "caution": "Some of these results are doubtful; see the notes after them.", "values": {"magnetic_order": "antiferromagnetic", "kind_of_order_is_decided_in_this_method": true, "net_moment_μB_per_formula_unit": 0.0, "site_moments_μB": {"Mn": [3.45, -3.45], "Ir1": [0.09, -0.09], "Ir2": [0.08, -0.08], "Ir3": [0.06, -0.06], "Ir4": [0.05, -0.05]}, "with_spin_orbit": {"sizes_of_spin_moments_μB": {"Mn": 3.45}}, "without_it_on_the_same_k_points": {"sizes_of_spin_moments_μB": {"Mn": 3.45}}, "list_of_orders": [{"order": "the ground state's order (spins opposed in all of the Mn–Mn pairs at 2.74 Å, none at 4.38 Å and half at 7.18 Å)", "energy_meV_per_magnetic_atom": -71}, {"order": "spins opposed in half of the Mn–Mn pairs at 2.74 Å, none at 4.38 Å and 1/4 at 7.18 Å", "energy_meV_per_magnetic_atom": -14.3}, {"order": "spins opposed in half of the Mn–Mn pairs at 2.74 Å, all at 4.38 Å and 3/4 at 7.18 Å", "energy_meV_per_magnetic_atom": -12.5}, {"order": "parallel spins", "energy_meV_per_magnetic_atom": 0}]}, "structure": {"cell": {"a": 4.37, "b": 2.732, "c": 14.127}, "sites": [["Mn", "2a", 0, 0, 0], ["Ir", "2a", 0, 0, 0.3354], ["Ir", "2a", 0, 0, 0.6638], ["Ir", "2b", 0.5, 0, 0.1106], ["Ir", "2b", 0.5, 0, 0.4466], ["Ir", "2b", 0.5, 0, 0.78]], "relaxed_in": "r²SCAN", "starting_structure": "a calculated one from the Alexandria database"}, "ground_state": {"method": "r²SCAN", "program": "dft", "energy_above_hull_meV_per_atom": 76}, "notes_on_the_results": {"notes": ["By their coarse meshes of k-points, the list's energies can be several meV off.", "Another structure of this formula, one from Alexandria in space group P2/m, lies 58 meV per atom below the crystal.", "Spins are opposed in all of the Mn–Mn pairs at 2.73 Å. The spins form alternating (011) layers, 2.7 Å apart.", "This is the lowest state found from nine collinear starts. The list's distances and energies, per Mn, are from rougher runs with fewer k-points, on the structure relaxed from parallel spins. With the two compared states relaxed and with the full k-points, this state lies 67 meV per Mn below parallel spins. The list leaves out further states, from +3.3 up."]}}